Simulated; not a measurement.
{"film": "amorphous In₂O₃", "guest": "Ti", "charge": "+4", "method": "Plane-wave PAW DFT in our DFT code, at Γ, in fixed periodic cells with one added atom of the guest. Many starts were proposed by a learned potential, and r²SCAN found every structure here, with a cutoff of 330 eV, coarse grids and a held total spin. Energies are single points at those structures, with a free spin and the program's search for lower electronic states, in r²SCAN, r²SCAN+rVV10 and PBEsol at 570 eV, and in HSE06 and DD-PBE0 at 510 eV. (The cutoffs are smooth, and the program's warnings quote their upper ends, 10% higher.) Another method may prefer another site, spin or path than r²SCAN's. DD-PBE0 is PBE0 with 1/ε∞ of exact exchange, here 0.23. A full shell with a wide gap was tested for a magnetic state only in r²SCAN. There is no spin–orbit coupling, and no thermal or zero-point term. A cell's highest filled and lowest empty Kohn–Sham levels are given where they lie at the guest, shifted for its images, which can put them outside the gap.", "cells": "The film is modelled by 6 periodic cells, with no surface, which were chosen from 8 for a low energy and a wide gap. First the learned potential PET-MAD-S 1.6 quenched them from the melt at a median rate of about 60 K/ps, with springs to keep hot anions from pairing. r²SCAN, in an earlier build of our DFT code, then aged each by keeping whichever of over 100 local disturbances lowered it, and r²SCAN+rVV10 relaxed it to zero stress. This record uses 2 of them.", "check_against_measurements": "This film and charge haven't been checked. In the method's main check, which it missed, singly charged ions' barriers in SiO₂ and As₂Se₃ were about a quarter too low. Six looser comparisons were from 56% too low to 31% too high, and four disputed or doubtful measurements were missed by factors of 2 to 9.", "known_errors": "Cells' barriers scatter by a median 21% of their mean. A missed chain leaves a barrier too high, and a missed site too low. Searched twice as hard from another seed, 11 barriers under 2.8 eV moved by a mean of 7% (37% at worst). Higher ones are usually too high: 11 moved by a mean of 12% (39% at worst), mostly downwards. The RPA, at r²SCAN's structures, differed from 113 full shells' barriers by a mean of 4%, and VASP's r²SCAN from 14 barriers by 1%. In cells four times as large, 9 barriers at charge +1 moved by a mean of 1.4%, and 3 other saddles weren't found again. Real films have rarer and deeper traps, and other defects, than a few small cells do.", "film_alone": {"atoms_in_a_cell": {"In": 42, "O": 63}, "density_g_per_cm3": 7.13, "r²SCAN_permittivity_at_Γ_as_a_median_of_three_cells": {"static": 15.25, "optical": 4.4}, "gap_at_Γ_eV": {"r²SCAN": 1.14, "r²SCAN+rVV10": 1.1, "PBEsol": 0.56, "HSE06": 2.1, "DD-PBE0": 2.64}}, "definitions": "A cell's barrier is the highest top on the lowest chain of hops found that takes the guest from its lowest site to a site at least 10 Å away, and counts from the lowest site. The search, in r²SCAN, pulled the guest from the low sites in many directions, ran elastic bands between some of them, converged the saddles that mattered, and relaxed to both sides of each. The other methods were run only at the first site and r²SCAN's one or two highest tops, so they can miss their own highest. It's that atom's own barrier, with no field and no other defect. The charge is the whole cell's, and the barrier has no correction for its images. The film's strain energy is that of its atoms as they stand, with the guest taken away, over the untouched film. Its lasting change compares the last site with the first, each emptied and relaxed. Two of the film's atoms count as bonded up to 0.33 Å over their covalent radii's sum, unless both are Si, Ge, B or P and they share two or more N, O or C neighbours. A bond is listed as broken or made only if their distance also changes by over 0.5 Å, and a metal's contacts with metals, Si or Ge aren't listed.", "this_charge's_mean_energy_over_the_stablest_at_mid-gap_eV": {"r²SCAN": 0.0, "HSE06": 0.0}, "methods_spread_percent_of_r²SCAN's": 9, "methods_agree_on_the_cells'_order": true, "rates": {"about": "log₁₀ of the rate a second of such a move, from each method's mean barrier, with an assumed prefactor of 10¹³ a second, no field, and the film and the charge unchanged. An error of 0.2 eV is 1.5 powers of ten at 400 °C.", "100 °C": {"r²SCAN": -27.1, "r²SCAN+rVV10": -27.2, "PBEsol": -23.6, "HSE06": -26.4, "DD-PBE0": -26.2, "r²SCAN's_slowest_and_fastest_cells": [-38.5, -15.7]}, "400 °C": {"r²SCAN": -9.2, "r²SCAN+rVV10": -9.3, "PBEsol": -7.3, "HSE06": -8.9, "DD-PBE0": -8.7, "r²SCAN's_slowest_and_fastest_cells": [-15.5, -2.9]}}, "by_cell": {"cell 1": {"search": "8 paths that a learned potential proposed, 360 pulls and 17 bands met 225 sites and 56 converged saddles, in 17,137 force calls, of which the last 3,782 gained little or nothing.", "r²SCAN": {"lowest_site": {"film's_bonds_changed": {"broken": {"In–O": 6}, "made": {"In–O": 5}}, "neighbours_Å": "O 1.83, O 1.88, O 1.97, O 2.00, O 2.12, O 2.14", "guest's_Bader_charge_e": 2.29, "cell's_moment_μB": 0, "film's_strain_energy_eV": 7.26, "atoms_within_3.6_Å_of_the_guest_xyz": "O 1.25 0.19 -1.32; O 0.89 0.91 1.39; O 0.93 -1.66 0.51; O -1.33 1.33 -0.68; O -1.35 -1.14 -1.17; O -1.43 -0.50 1.51; In 0.61 -0.98 2.46; In -0.65 0.25 -2.72; In -0.63 2.92 0.47; In -3.04 -0.11 -0.22; In 2.87 -1.29 -0.54; O 1.34 2.99 -0.24; In 0.25 -3.54 -0.25"}, "highest_top": {"distance_from_the_lowest_site_Å": 4.6, "film's_bonds_changed_since_then": {"broken": {"In–O": 8}, "made": {"In–O": 9}}, "neighbours_Å": "O 1.81, O 1.82, O 1.87, O 1.95, O 2.40, O 2.52", "guest's_Bader_charge_e": 2.22, "cell's_moment_μB": 0, "film's_strain_energy_eV": 8.29, "atoms_within_3.6_Å_of_the_guest_xyz": "O 1.30 0.54 -1.13; O -1.32 -0.29 -1.21; O 1.03 -0.34 1.52; O -0.86 1.61 0.68; O -1.76 -0.95 1.33; O 0.58 -2.40 -0.52; In -0.05 -2.37 1.47; In -0.32 1.36 -2.48; In -2.86 0.56 0.11; In 2.95 0.24 0.27; In -0.01 1.41 2.64; In 0.63 -2.23 -2.60; O -2.02 2.35 -1.71; O -0.20 -0.60 -3.48"}, "hops": [{"top_eV": 2.12, "neighbours_at_the_top_Å": "O 1.81, O 1.82, O 1.87, O 1.95, O 2.40, O 2.52", "next_site_eV": 0.33, "neighbours_there_Å": "O 1.83, O 1.87, O 1.90, O 1.91, O 1.97", "guest_moves_Å": 5.6, "film's_largest_move_Å": 1.3, "lesser_sites_passed": 16}, {"top_eV": 2.0, "neighbours_at_the_top_Å": "O 1.79, O 1.80, O 1.81, O 2.00, O 2.30", "next_site_eV": 0.72, "neighbours_there_Å": "O 1.73, O 1.90, O 1.95, O 2.01, O 2.05, O 2.27", "guest_moves_Å": 3.1, "film's_largest_move_Å": 1.0, "lesser_sites_passed": 2}, {"top_eV": 2.06, "neighbours_at_the_top_Å": "O 1.72, O 1.84, O 1.91, O 1.91, O 2.50", "next_site_eV": 0.84, "neighbours_there_Å": "O 1.81, O 1.84, O 1.98, O 2.05, O 2.06, O 2.19", "guest_moves_Å": 2.5, "film's_largest_move_Å": 1.2, "lesser_sites_passed": 1}, {"top_eV": 2.06, "neighbours_at_the_top_Å": "O 1.77, O 1.92, O 1.92, O 1.97, O 2.23, O 2.61", "next_site_eV": 0.48, "neighbours_there_Å": "O 1.80, O 1.81, O 1.85, O 2.03, O 2.13", "guest_moves_Å": 2.0, "film's_largest_move_Å": 1.4, "lesser_sites_passed": 2}, {"top_eV": 1.42, "neighbours_at_the_top_Å": "O 1.77, O 1.78, O 1.84, O 1.87", "next_site_eV": 0.38, "neighbours_there_Å": "O 1.81, O 1.81, O 1.90, O 1.93, O 2.09", "guest_moves_Å": 1.6, "film's_largest_move_Å": 1.4, "lesser_sites_passed": 4}, {"top_eV": 1.74, "neighbours_at_the_top_Å": "O 1.73, O 1.80, O 1.85, O 1.94, O 2.76", "next_site_eV": 0.33, "neighbours_there_Å": "O 1.83, O 1.83, O 1.95, O 1.97, O 2.03, O 2.84", "guest_moves_Å": 2.2, "film's_largest_move_Å": 1.6, "lesser_sites_passed": 1}], "film's_bonds_changed_at_the_end": {"broken": {"In–O": 10}, "made": {"In–O": 9}}, "lasting_change_in_the_film_eV": 0.0}}, "cell 2": {"search": "8 paths that a learned potential proposed, 528 pulls and 20 bands met 338 sites and 61 converged saddles, in 25,424 force calls, of which the last 9,240 gained little or nothing.", "r²SCAN": {"lowest_site": {"film's_bonds_changed": {"broken": {"In–O": 23}, "made": {"In–O": 25}}, "neighbours_Å": "O 1.80, O 1.83, O 1.88, O 1.92, O 2.09", "guest's_Bader_charge_e": 2.3, "cell's_moment_μB": 0, "film's_strain_energy_eV": 6.19, "atoms_within_3.6_Å_of_the_guest_xyz": "O 0.09 -0.66 1.68; O 1.57 0.24 -0.92; O -0.16 -1.70 -0.80; O -1.83 0.43 -0.41; O 0.14 2.08 0.04; In -2.34 -1.59 -0.96; In 1.08 2.19 -1.87; In 1.32 0.16 3.18; O 0.19 2.08 2.79; O 2.79 0.99 1.89; O -0.60 1.67 -3.03; In 1.67 2.87 1.30; In -1.30 -1.96 2.73"}, "highest_top": {"distance_from_the_lowest_site_Å": 5.5, "film's_bonds_changed_since_then": {"broken": {"In–O": 21}, "made": {"In–O": 17}}, "neighbours_Å": "O 1.84, O 1.93, O 1.94, O 2.04, O 2.21, O 2.47, O 2.70", "guest's_Bader_charge_e": 2.26, "cell's_moment_μB": 0, "film's_strain_energy_eV": 7.76, "atoms_within_3.6_Å_of_the_guest_xyz": "O 1.51 0.60 -0.87; O -0.65 -1.38 -1.19; O -1.46 1.20 0.42; O 1.10 -1.32 1.09; O 0.84 1.26 1.61; O -0.68 1.25 -2.02; O -1.60 -1.50 1.58; In 0.56 -0.23 -2.74; In 0.15 -0.32 2.87; In 2.79 -0.92 -0.24; In -0.10 2.90 0.64; O 1.98 -1.76 -2.06; In -2.46 -2.35 -0.25; In -2.94 0.15 1.74; O -3.41 -0.31 -0.33; In -2.73 1.43 -1.59"}, "hops": [{"top_eV": 1.83, "top_is": "the highest point of a pull or a band, as no saddle converged", "neighbours_at_the_top_Å": "O 1.81, O 1.81, O 1.86, O 1.93", "next_site_eV": 0.97, "neighbours_there_Å": "O 1.79, O 1.79, O 1.81, O 1.87", "guest_moves_Å": 0.3, "film's_largest_move_Å": 1.3}, {"top_eV": 1.88, "top_is": "the highest point of a pull or a band, as no saddle converged", "neighbours_at_the_top_Å": "O 1.77, O 1.79, O 1.82, O 1.94, O 2.66", "next_site_eV": 0.86, "neighbours_there_Å": "O 1.77, O 1.82, O 1.86, O 1.91, O 2.24", "guest_moves_Å": 1.6, "film's_largest_move_Å": 1.2}, {"top_eV": 3.56, "top_is": "the highest point of a pull or a band, as no saddle converged", "neighbours_at_the_top_Å": "O 1.75, O 1.83, O 1.89, O 1.91, O 2.23", "next_site_eV": 2.53, "neighbours_there_Å": "O 1.77, O 1.80, O 1.94, O 1.95, O 2.06", "guest_moves_Å": 2.1, "film's_largest_move_Å": 1.9, "lesser_sites_passed": 3}, {"top_eV": 3.81, "neighbours_at_the_top_Å": "O 1.84, O 1.93, O 1.94, O 2.04, O 2.21, O 2.47, O 2.70", "next_site_eV": 2.74, "neighbours_there_Å": "O 1.76, O 1.90, O 1.95, O 1.96, O 1.99, O 2.78", "guest_moves_Å": 4.8, "film's_largest_move_Å": 2.3, "lesser_sites_passed": 5}, {"top_eV": 3.65, "neighbours_at_the_top_Å": "O 1.79, O 1.80, O 1.81, O 1.95, O 2.82", "next_site_eV": 2.45, "neighbours_there_Å": "O 1.82, O 1.87, O 1.92, O 2.02, O 2.08, O 2.32", "guest_moves_Å": 2.3, "film's_largest_move_Å": 1.6, "lesser_sites_passed": 2}, {"top_eV": 3.68, "top_is": "the highest point of a pull or a band, as no saddle converged", "neighbours_at_the_top_Å": "O 1.75, O 1.85, O 1.86, O 1.89, O 2.81", "next_site_eV": 1.82, "neighbours_there_Å": "O 1.89, O 1.93, O 1.96, O 1.98, O 2.03, O 2.10", "guest_moves_Å": 2.0, "film's_largest_move_Å": 2.7, "lesser_sites_passed": 6}], "film's_bonds_changed_at_the_end": {"broken": {"In–O": 29}, "made": {"In–O": 25}}, "lasting_change_in_the_film_eV": 1.02}}}, "doubts": ["Some of these results are doubtful; see the notes after them."], "notes_on_the_results": {"doubts": ["In cell 2 the guest leaves the film damaged, so a lower way probably exists, which may be a collective one."]}, "run_times": ["further relaxations at one charge, in r²SCAN at the searches' cutoff, in our DFT code, 2 runs (106 atoms): 84 to 85 s each on one H100.", "a stretch of the search for hops, in r²SCAN at the searches' cutoff, in our DFT code, 6 runs (106 atoms): 404 to 1,098 s each on one H100.", "searches for saddles and their ends with a learned potential, and not DFT, 4 runs (106 atoms): 713 to 931 s each on one shared H100.", "saddles from proposed paths, in r²SCAN at the searches' cutoff, in our DFT code, 2 runs (106 atoms): 177 to 244 s each on one H100.", "bands that could complete a lower chain, in r²SCAN at the searches' cutoff, in our DFT code (106 atoms): 51 s on one H100.", "single points in r²SCAN, with the search for lower states, in our DFT code, 7 runs (105 to 106 atoms): 163 to 1,330 s each on 8 vCPUs (AMD EPYC 9755).", "single points in r²SCAN, then r²SCAN+rVV10, then PBEsol, with the search for lower states, in our DFT code, 6 runs (106 atoms): 154 to 228 s each on 8 vCPUs (AMD EPYC 9755).", "single points in HSE06, then DD-PBE0, with the search for lower states, in our DFT code, 6 runs (106 atoms): 27 to 35 s each on one H100.", "relaxations of the film with the guest taken out, in r²SCAN at the searches' cutoff, in our DFT code, 2 runs (105 atoms): 519 to 877 s each on 4 vCPUs (AMD EPYC 9755)."]}